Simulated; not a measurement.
{"formula": "CH2N6O2", "space_group": "P-1", "property": "band gap under pressure", "method": {"name": "r²SCAN+rVV10, from cells of slightly less and more volume with the shape and atoms relaxed, at 0 K", "program": "dft", "known_error": "In our tests of r²SCAN on nine mostly stiff crystals without moments, the gap's dE/d ln V was on average 1.0 eV from the measured one and its dE/dP 7 meV per GPa, though a soft crystal's error per GPa can be many times that."}, "notes": ["Its molecules, chains or layers are only weakly bound to one another, so the modulus, and any slope per GPa, is rough.", "The remaining notes are on the crystal's structure and ground state.", "In a crystal of molecules, the gap in r²SCAN+rVV10 was typically 35 to 45% narrower than by G₀W₀ in our tests."], "caution": "Some of these results are doubtful; see the notes after them.", "structure": {"cell": {"a": 7.058, "b": 7.686, "c": 9.678, "alpha": 74.1, "beta": 69.17, "gamma": 81.3}, "sites": [["C", "2i", 0.0523, 0.4912, 0.2242], ["C", "2i", 0.2973, -0.002, 0.7493], ["H", "2i", 0.1329, 0.8271, 0.9372], ["H", "2i", 0.2037, 0.6516, 0.2792], ["H", "2i", 0.3492, 0.537, 0.1367], ["H", "2i", 0.361, 0.8926, 0.9425], ["O", "2i", 0.1522, 0.2418, 0.9628], ["O", "2i", 0.2609, 0.7893, 0.3829], ["O", "2i", 0.3653, 0.3719, 0.0111], ["O", "2i", 0.3988, 0.9612, 0.1589], ["N", "2i", 0.0281, 0.3807, 0.147], ["N", "2i", 0.1217, 0.4662, 0.6632], ["N", "2i", 0.145, 0.0016, 0.689], ["N", "2i", 0.1732, 0.096, 0.5577], ["N", "2i", 0.1741, 0.1738, 0.4411], ["N", "2i", 0.19, 0.3317, 0.0373], ["N", "2i", 0.2133, 0.5691, 0.2097], ["N", "2i", 0.2803, 0.5196, 0.6613], ["N", "2i", 0.2666, 0.8899, 0.8853], ["N", "2i", 0.4005, 0.8853, 0.2888], ["N", "2i", 0.4344, 0.5574, 0.6473], ["N", "2i", 0.4507, 0.1033, 0.6587]], "relaxed_in": "r²SCAN+rVV10", "starting_structure": "a measured one from the Crystallography Open Database"}, "values": {"gap_slope_with_pressure_meV_per_GPa": -37.7, "gap_slope_with_log_volume_eV": 0.56, "least_direct_gap_slope_with_log_volume_eV": 0.38, "hydrostatic_bulk_modulus_GPa": 14.9}, "ground_state": {"method": "r²SCAN+rVV10", "program": "dft", "energy_above_hull_meV_per_atom": 598, "band_gap_eV": 3.52, "magnetic_order": "none"}, "notes_on_the_results": {"notes": ["With 2% less and more volume (steps of 0.02 in ln V), and the shape and atoms relaxed, the pressure changes by +0.32 and −0.27 GPa, which is a bulk modulus of 14.9 GPa. Each 1% of volume changes a by 0.18%, b by 0.46% and c by 0.30%, and the angles too.", "The r²SCAN+rVV10 gap changes by −11 meV when squeezed and by +11 meV when stretched, so dE/d ln V is 0.56 eV and dE/dP is −37.7 meV per GPa.", "The least direct gap changes by −7 meV when squeezed and by +8 meV when stretched, so its dE/d ln V is 0.38 eV and its dE/dP is −25.2 meV per GPa.", "A slope of under 1 eV in the volume is within the method's error, so even its sign is unsure.", "The remaining notes are on the crystal's structure and ground state.", "Its volume ends 7% smaller than in the measured structure from which it began. The calculation leaves out thermal and zero-point expansion."]}, "run_times": {"this_property": ["r²SCAN+rVV10 relaxation in a fixed cell, 9 runs (44 atoms, 96 k-points): from 15 s (1 step) to 3.0 min (10 steps) on 16 vCPUs, summing to 17 min.", "r²SCAN+rVV10 single point with band energies, 3 runs (44 atoms, 24 k-points, bands at 80 k-points): 22 to 25 s each on 16 vCPUs (Intel Xeon), summing to 72 s.", "Together these used 4.7 vCPU-hours."]}}